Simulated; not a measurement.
{"formula": "Cs2WCl6", "space_group": "Fm-3m", "property": "refractive index and optical absorption", "method": {"name": "r²SCAN+U+rVV10 by independent particles, moved to HSE06's gap, without excitons, local fields, phonons or spin–orbit coupling", "program": "dft", "known_error": "We have no test on magnets, and in our tests on 54 other crystals with direct gaps over 1.2 eV, it missed the refractive index measured below the gap by 3% on average."}, "notes": ["Those differ slightly, which adds to the error of any difference between the runs, and can by itself fail a check.", "In a magnet one shift for all transitions is crude, and those within an ion's own shell, which colour many such crystals, are missing. Its magnetic order, with its orbitals, has less symmetry than the given structure, and so adds to any difference between polarisations. Domains, or warmth, would average that part out. If p, d or f levels of W form a band edge, spin–orbit coupling mixes them, which can brighten a weak or forbidden transition, though not one that parity forbids, and can shrink the spread between polarisations.", "Spin–orbit coupling, which is left out, may change the gap and this spectrum.", "The onsets share the error of HSE06's gap. In our one test on a magnet of a 4d or 5d metal HSE06's gap was about 2 eV wider than the measured one, and in 44 magnetic insulators of 3d metals it missed by 0.7 eV on average.", "The remaining notes are on the crystal's structure and ground state.", "The magnetic orders were compared without spin–orbit coupling, which is strong on W, and can change which is lowest.", "r²SCAN+U+rVV10 can choose the wrong magnetic order, or give one to a crystal that really has none."], "caution": "Some of these results are doubtful; see the notes after them.", "values": {"refractive_index_at_long_wavelengths": 1.9, "electronic_permittivity": 3.62, "refractive_index_at_589_nm": 1.97, "abbe_number": null, "onset_of_direct_absorption_at_1_per_μm_eV": 1.62, "onset_above_band_gap_eV": 0.19, "onset_of_direct_absorption_at_10_per_μm_eV": 3.35, "direct_absorption_at_589_nm_per_μm": 0, "efficiency_of_an_ideal_solar_cell_0.5_μm_thick_by_direct_absorption_percent": 9.4}, "structure": {"cell": {"a": 10.206}, "sites": [["Cs", "8c", 0.25, 0.25, 0.25], ["W", "4a", 0, 0, 0], ["Cl", "24e", 0.2354, 0, 0]], "relaxed_in": "r²SCAN+U+rVV10 (U = 3 eV on W)", "starting_structure": "a measured one from the Crystallography Open Database"}, "ground_state": {"method": "r²SCAN+U+rVV10", "program": "dft", "energy_above_hull_meV_per_atom": 0, "magnetic_order": "antiferromagnetic"}, "notes_on_the_results": {"notes": ["Every transition is moved down by 0.29 eV, which makes the least direct gap 1.50 eV, as in HSE06. The band gap in HSE06 is 1.43 eV, and without phonons nothing is absorbed between the two.", "The transition across r²SCAN+U+rVV10's least direct gap is forbidden or nearly so: its Kane energy 2|p|²/m is under 0.01 eV. No transition at that point up to 3.0 eV higher has a mean Kane energy of 1 eV.", "Some polarisation reaches 1 per μm at 1.56 eV, and each has done so by 2.57 eV. But they don't all reach it at once until 2.83 eV.", "Up to 8 eV, the mean ε₂, smoothed, has 5 peaks, of which the lowest in energy and the most prominent are 0.22 at 1.7 eV, 1.3 at 3.5 eV, 1.7 at 5.3 eV and 2.2 at 6.0 eV.", "The mean index rises by 0.1190 from 656 to 486 nm, for an Abbe number of 8.1, which doesn't count, since the crystal absorbs at or near those wavelengths.", "Sunlight (AM1.5G) offers 31.7 mA/cm² above the band gap of 1.43 eV, of which a film 500 nm thick on a mirror, with no reflection at its front, absorbs 9.3 by direct transitions. With only the radiative loss of a perfect absorber with that gap, a film's efficiency would be 9.4%.", "The order of its spins splits polarisations that the given structure makes alike, so the spread of the onsets is unsure, and the birefringence may owe something to that order.", "The remaining notes are on the crystal's structure and ground state.", "The spins lie 7.2 Å or more apart and hardly couple, so they would be paramagnetic at all but the lowest temperatures.", "The gap in r²SCAN+U+rVV10 may be too narrow, but a U on Mo or W can also open a gap in a crystal that is really a metal."]}, "run_times": {"this_property": ["HSE06 single point with band energies (18 atoms, 15 k-points, bands at 5 k-points, spin-polarised): 57 s on 16 vCPUs (AMD EPYC).", "PBEsol+U single point, 2 runs (18 atoms, 4 k-points, spin-polarised): 9 to 11 s each on 4 vCPUs (AMD EPYC).", "PBEsol+U search for the lowest filling of the orbitals (18 atoms, 4 k-points, spin-polarised, light settings): 45 s on 4 vCPUs (AMD EPYC).", "HSE06 single point with band energies (18 atoms, 15 k-points, bands at 5 k-points, spin-polarised): 6.0 min on 16 vCPUs (AMD EPYC).", "r²SCAN+U+rVV10 single point with independent-particle optics, 2 runs (18 atoms, 108 k-points, spin-polarised): 43 s (1 k-point for the optics, 44 empty bands) and 15 min (104 empty bands) on 16 vCPUs (AMD EPYC).", "Together these used 6.1 vCPU-hours."]}}